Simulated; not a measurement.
{"formula": "Tl2SnAs2S6", "space_group": "P-3", "property": "Seebeck coefficient against doping and temperature", "of": {"carriers": "electrons"}, "method": {"name": "Boltzmann equation at a constant relaxation time, on HSE06's bands with spin–orbit coupling, as our own script fitted them to its levels and r²SCAN's", "program": "The DFT code and BoltzTraP2 26.3.1", "known_error": "In our only tests with gaps over 1 eV in r²SCAN, on three oxides and TiCoSb, whose gaps reach 2.2 eV, it fell short of all 14 measured coefficients, typically by a third."}, "notes": ["BoltzTraP2 interpolated the bands from 431 k-points that symmetry leaves distinct, and misses further points near the edges by about 2 meV.", "Each mass is that of one parabolic band with as many electrons and the same conductivity or Seebeck coefficient.", "The values without an axis are for grains of all orientations side by side.", "While one sign of carrier conducts, the coefficient depends on how the relaxation time changes with energy, and not on its length. The second set of values has scattering in proportion to the density of states, which in doped crystals missed measurements by more, nearly always falling short, and sometimes had the wrong sign.", "Doping only moves the Fermi level in the static crystal's bands, which is crude at 10²¹ per cm³. Phonon drag and polarons are left out, and whether the crystal can be so doped or so heated isn't calculated.", "The remaining notes are on the crystal's structure and ground state.", "The gap in r²SCAN+rVV10 is typically 20 to 30% too narrow, by our tests."], "caution": "Some of these results are doubtful; see the notes after them.", "structure": {"cell": {"a": 6.685, "c": 7.155}, "sites": [["Tl", "2d", "1/3", "2/3", 0.3831], ["Sn", "1a", 0, 0, 0], ["As", "2d", "1/3", "2/3", 0.9253], ["S", "6g", 0.1203, 0.3347, 0.7679]], "relaxed_in": "r²SCAN+rVV10", "starting_structure": "a measured one from the Crystallography Open Database"}, "values": {"net_doping_per_cm3": [1e+18, 1e+19, 1e+20, 1e+21], "seebeck_coefficient_microvolt_per_K": {"300 K": [-363, -177, -52, null], "600 K": [-456, -263, -106, null], "900 K": [-522, -326, -157, -56]}, "seebeck_coefficient_with_scattering_by_density_of_states_microvolt_per_K": {"300 K": [-311, -132, -17, null], "600 K": [-397, -204, -41, null], "900 K": [-448, -253, -74, -12]}, "seebeck_coefficient_by_axis_microvolt_per_K": {"a": {"300 K": [-364, -178, -56, null], "600 K": [-461, -268, -114, null], "900 K": [-530, -335, -167, -56]}, "c": {"300 K": [-358, -171, -35, null], "600 K": [-437, -242, -64, null], "900 K": [-480, -283, -95, -57]}}, "conductivity_over_relaxation_time_1e18_per_ohm_m_s": {"300 K": [0.077, 0.76, 6.5, null], "600 K": [0.071, 0.7, 5.9, null], "900 K": [0.061, 0.6, 5.1, 27]}, "conductivity_over_relaxation_time_by_axis_1e18_per_ohm_m_s": {"a": {"300 K": [0.091, 0.9, 8.0, null], "600 K": [0.085, 0.84, 7.4, null], "900 K": [0.075, 0.74, 6.6, 39]}, "c": {"300 K": [0.05, 0.49, 3.5, null], "600 K": [0.043, 0.41, 2.8, null], "900 K": [0.032, 0.31, 2.1, 3.2]}}, "undoped_seebeck_coefficient_microvolt_per_K": {"900 K": -406}, "undoped_seebeck_coefficient_with_scattering_by_density_of_states_microvolt_per_K": {"900 K": -884}, "undoped_seebeck_coefficient_by_axis_microvolt_per_K": {"a": {"900 K": -630}, "c": {"900 K": 201}}, "undoped_conductivity_over_relaxation_time_1e18_per_ohm_m_s": {"900 K": 0.00039}, "undoped_conductivity_over_relaxation_time_by_axis_1e18_per_ohm_m_s": {"a": {"900 K": 0.00042}, "c": {"900 K": 0.00032}}, "undoped_carriers_of_each_sign_per_cm3": {"900 K": 4700000000000000.0}, "fermi_level_above_the_conduction_band_bottom_eV": {"300 K": [-0.04, 0.03, 0.19, null], "600 K": [-0.14, -0.02, 0.17, null], "900 K": [-0.28, -0.09, 0.13, 0.49]}, "conductivity_mass_in_electron_masses": {"300 K": [0.36, 0.37, 0.43, null], "600 K": [0.4, 0.4, 0.48, null], "900 K": [0.46, 0.47, 0.55, 1.0]}, "seebeck_mass_in_electron_masses": {"300 K": [0.36, 0.36, 0.38, null], "600 K": [0.38, 0.38, 0.42, null], "900 K": [0.41, 0.42, 0.47, 0.64]}, "highest_power_factor_over_relaxation_time_1e10_W_per_m_K2_s": {"300 K": 2.5, "600 K": 7.1, "900 K": 13}, "doping_at_that_power_factor_per_cm3": {"300 K": 2e+19, "600 K": 5e+20, "900 K": 3e+20}, "seebeck_coefficient_at_that_power_factor_microvolt_per_K": {"300 K": -132, "600 K": -62, "900 K": -106}, "with_a_coefficient_of_at_least_100_microvolt_per_K": {"highest_power_factor_over_relaxation_time_1e10_W_per_m_K2_s": {"600 K": 6.8}, "doping_at_that_power_factor_per_cm3": {"600 K": 6e+19}, "seebeck_coefficient_at_that_power_factor_microvolt_per_K": {"600 K": -133}}, "gap_of_these_bands_eV": 1.64}, "ground_state": {"method": "r²SCAN+rVV10", "program": "dft", "energy_above_hull_meV_per_atom": 0, "magnetic_order": "none"}, "notes_on_the_results": {"notes": ["The bands are r²SCAN's, corrected by a fit to HSE06's own levels at 36 k-points. Near the edges the fit misses a point that is left out of it by about 6 meV, on average.", "The bands have a gap of 1.64 eV, against a gap of 1.25 eV in r²SCAN with spin–orbit coupling.", "Within 0.3 eV of their bottom, the conduction bands have minima at A (one valley). Valleys with a barrier of under 15 meV between them count as one.", "The undoped values hang on the gap, and the coefficient above all on the assumption that electrons and holes have the same relaxation time. At 900 K they hold only for a perfect crystal, since a real one's defects can outnumber so few carriers. At 900 K the coefficient can be tens of μV/K off, since the sums count no state over 18 kT from the Fermi level. At 300 and 600 K the gap is too wide for the sums to give them.", "A null Seebeck coefficient at one doping is where the Fermi level would lie over 0.5 eV beyond the gap, which wasn't calculated.", "The highest power factor is sought among the dopings of 10¹⁷ to 10²¹ per cm³ that give the coefficient the carriers' own sign, and leave the Fermi level within 0.5 eV of the gap. At 600 K its coefficient is under 100 μV/K in size, so the carriers' own conduction of heat would leave a poor thermoelectric."]}, "run_times": {"this_property": ["r²SCAN single point, 2 runs (11 atoms): 9 s (4×4×4 k-mesh) and 15 s (150 k-points) on 4 vCPUs (AMD EPYC).", "r²SCAN single point with band energies, 3 runs (11 atoms, 4×4×4 k-mesh): from 11 s (bands at 15 k-points) to 14 s (bands at 26 k-points) on 4 vCPUs (AMD EPYC), summing to 38 s.", "r²SCAN+SOC single point with band energies, 7 runs (11 atoms, 4×4×4 k-mesh): from 10 s (bands at 6 k-points) to 40 s (bands at 133 k-points) on 16 vCPUs (AMD EPYC), summing to 2.7 min.", "Gaussian-process model of a hybrid's correction to the bands, 3 runs: 2 to 3 s each on 4 vCPUs (AMD EPYC), summing to 7 s.", "HSE06+SOC single point with band energies, 2 runs (11 atoms, 18 k-points, light settings): 1.7 min (bands at 12 k-points) and 2.5 min (bands at 18 k-points) on 16 vCPUs (AMD EPYC).", "BoltzTraP2, band interpolation and Boltzmann transport (11 atoms, 7 bands, 431 irreducible k-points): 7 s on 4 vCPUs (AMD EPYC).", "BoltzTraP2, band interpolation and search for valleys (11 atoms, 7 bands, 431 irreducible k-points): 4 s on 4 vCPUs (AMD EPYC).", "Together these used 1.9 vCPU-hours."]}}